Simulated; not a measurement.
{"formula": "Ni4IrGa5", "space_group": "P4/mmm", "property": "Mössbauer parameters", "of": {"nucleus": "193Ir"}, "method": {"name": "r²SCAN", "program": "dft", "known_error": "These runs use's own PAW data, which differ from the ground state's."}, "notes": ["Spin–orbit coupling is left out, which can move the gradients at and beside Ir. In our tests it moved some heavy elements' by next to nothing, and Bi's in Bi₂Se₃ by over half."], "values": {"sites": {"Ir": {"isomer_shift_mm_per_s": -0.93, "quadrupole_splitting_mm_per_s": 1.32, "Vzz_1e21_V_per_m2": 8.55, "asymmetry": 0, "Vzz_axis": "along c"}}}, "structure": {"cell": {"a": 2.91, "c": 14.559}, "sites": [["Ni", "2g", 0, 0, 0.2079], ["Ni", "2g", 0, 0, 0.403], ["Ir", "1a", 0, 0, 0], ["Ga", "1d", 0.5, 0.5, 0.5], ["Ga", "2h", 0.5, 0.5, 0.1108], ["Ga", "2h", 0.5, 0.5, 0.3056]], "relaxed_in": "r²SCAN", "starting_structure": "a calculated one from the Alexandria database"}, "ground_state": {"method": "r²SCAN", "program": "dft", "energy_above_hull_meV_per_atom": 53, "magnetic_order": "none"}, "notes_on_the_results": {"notes": ["The parameters are for atoms at rest. Velocities are for the γ ray of 73 keV. The splitting has the sign of eQVzz, for the ground level's tabulated quadrupole moment Q of +751 mb (Stone, IAEA, INDC(NDS)-0833, 2021).", "By Löwdin's projections in the DFT code, Ir's d orbitals hold 8.14 electrons, and dxy + dx²−y² − (dxz + dyz)/2 − dz² is −0.06, with z along the axis of Vzz. These counts move charge from anions to cations, so they compare only between sites with like neighbours, and to about 0.03 electron. A positive imbalance makes Vzz more positive, but uneven p orbitals, which aren't counted, often outweigh it.", "The isomer shift is against Ir metal, from the density at the nucleus by a straight line that is fitted to the measured shifts of 7 sites. So few sites make the known error itself unsure, and five of them are complex ions, which we calculated in salts of our own choice."]}, "run_times": {"this_property": ["r²SCAN single point with electric field gradients (10 atoms, 3,136 k-points): 71 s on 4 vCPUs (Intel Xeon).", "r²SCAN single point with electric field gradients on a coarser k-mesh as a check (10 atoms, 1,452 k-points): 43 s on 4 vCPUs (Intel Xeon).", "r²SCAN single point (10 atoms, 864 k-points): 31 s on 4 vCPUs (AMD EPYC).", "Together these used 9.7 vCPU-minutes."]}}